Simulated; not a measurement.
{"step": "Ti(CH3CH(CH2)CH3)I3* → Ti(CH3C(CH2)CH3)I3* + H*", "abbreviations": {"CH3CH(CH2)CH3": "isobutyl, C4H9"}, "face": "γ-TiAl(110)", "about": "Part of a network of reactions for the thermal atomic layer deposition of TiAl on itself. The slab was cut from the crystal at rev-vdW-DF2's lattice (a = 2.808, c = 4.064 Å), and is 8.4 Å thick, with its lowest 57% of atoms held and Al outermost. Its indices are those of the usual four-atom cell, whose a is √2 times that one. In rev-vdW-DF2 it had the lowest surface energy, by only 1 to 3%, of 8 endings of 5 low-index faces that aren't polar, each in its smallest cell, at chemical potentials midway between those of the film's equilibria with its two neighbouring solids. In rev-vdW-DF2's tests of this slab with Cl, CO and an adatom, a finer k-mesh than the energies' moved an energy of adsorption by up to 0.02 eV (1.3%), a wider cell (where the site was the same) by 0.02 eV (1.4%), and more held layers by 0.09 eV (6.0%), where the percentages are of those energies' mean size. The film is taken to be this form of the crystal, though it may grow in another, or be amorphous. The clean slab has no moment in rev-vdW-DF2, but r²SCAN+rVV10 has a magnetic state that is 5 meV an atom lower, which isn't used.", "method": "Plane-wave PAW DFT in our DFT code. rev-vdW-DF2 made the structures and vibrations, from starts that learned potentials proposed, and r²SCAN+rVV10, optB88-vdW and RPBE are single points on those structures. optB88-vdW is close kin to rev-vdW-DF2, so their agreement shows little, and RPBE has no dispersion, so it binds large fragments too weakly. A star marks what is adsorbed. Each fragment is alone in its cell on a clean face, where a film that grows is crowded and rough. Energies are electronic, with no zero-point energy unless they say so. The slab is Al48Ti36, with its lowest 48 atoms held, in a cell of 1.37 nm² by 27.5 Å, with a dipole correction. Its k-mesh is 2×2 shifted for structures and 3×3 for energies, which are extrapolated from a Gaussian smearing of 0.2 eV. Each energy had a search for lower electronic states. rev-vdW-DF2's also tested for a magnet, and the other methods have spin only where it found one. Wavenumbers are with the slab held still, so by the reduced mass the stretch of a bond to one of its atoms is too low, by up to about half where that atom is much the lighter. Reactants and products are each at their lowest found, and apart, from runs that aren't among those timed here. Atoms count as bonded within 1.22 times the sum of their covalent radii plus 0.1 Å, and hollows of different stacking aren't told apart.", "search": "The learned potential PET-MAD began 18 scans and 40 guesses with the bonds half made, and refined the lowest, which it also tried at 24 other places. Another learned potential climbed from 32 copies of the lowest tops. DFT tried 3 of the lowest paths, and a lower one may exist. Moves between sites and conformers are taken to be faster than the step. One calculator jumped between all these structures, which is the likely cause of any warning on its trajectory's energy.", "known_errors": ["Against 15 barriers of small molecules on Ru, Rh, Ir and NiAl, derived from measurements (three are those of functionals that match molecular beams, one of them RPBE), the mean absolute error was 0.41 eV (46% of the mean size) in rev-vdW-DF2, 0.50 (55%) in r²SCAN+rVV10, 0.35 (39%) in optB88-vdW and 0.16 (18%) in RPBE. On average rev-vdW-DF2 put the 7 from the gas 0.56 eV (77%) too low, the 5 splittings on the surface 0.29 eV (31%) too low and the 3 recombinations 0.28 eV (22%) too high. In rev-vdW-DF2, 29 differences between them of over 0.2 eV (0.87 on average) were 58% off, and 86% had the right sign. So rev-vdW-DF2 missed our pass mark (0.2 eV and 25%, with differences under 50% off and 85% right in sign). RPBE met it. Trends between faces are barely tested. No measured case had a halogen, a precursor or a large ligand, or was on Mo or a silicide.", "In all 26 whole reactions that were checked against tabulated enthalpies (of metal halides, carbonyls and RuO₄), all four methods put the way from the gaseous precursor to the film too far uphill, by a mean 1.6 to 1.9 eV a molecule (47% to 57% of the mean size). Their spread doesn't show this error, and how it's shared among the steps is unknown.", "A random 162 steps were searched again on PET-MAD alone, about three times as hard and from another seed. In rev-vdW-DF2 its top was over 0.1 eV lower (about 14% of a typical barrier) in 24, and that much higher in 11. Only 10 of the lower ones were converged saddles that lead to the products, and those were at most 0.5 eV lower.", "As a test of the program alone, VASP made r²SCAN+rVV10 single points on the same structures for 1099 steps of smaller fragments without spin. Its barriers differed from our DFT code's by a mean 0.004 eV (0.6% of their mean size), and by at most 0.03."], "outcome": "The top is a saddle that was converged on DFT's forces, with a negative curvature along its mode. DFT relaxations from its two sides gave the structures before and after it. Those could stop at 0.05 eV/Å, so either may be a shelf and no true minimum.", "top_above_the_reactants_eV": {"r²SCAN+rVV10": 1.16, "optB88-vdW": 1.13, "RPBE": 1.34}, "reaction_energy_eV": {"rev-vdW-DF2": 0.16, "r²SCAN+rVV10": 0.19, "optB88-vdW": 0.17, "RPBE": 0.43, "range": "0.27 eV, 114% of their mean size (0.03 eV without RPBE)", "signs": "agree"}, "rates": {"about": "By transition-state theory, at kT/h over the highest in free energy of the top and the two sides, with no tunnelling, diffusion or count of equivalent paths. Where two fragments meet, a constant is per site, and is to be multiplied by both coverages. The adsorbate's atoms vibrate harmonically on a rigid slab, with imaginary modes and those under 50 cm⁻¹ raised to that, which understates the entropy of what is loosely bound.", "°C": [200, 300, 400], "forward": {"rev-vdW-DF2_zero_point_change_to_the_top_eV": -0.22, "rev-vdW-DF2_prefactor_over_the_top_at_300_°C_per_s": "7.0e+12", "log10_rate_constant_per_s": {"rev-vdW-DF2": [3.5, 5.2, 6.4], "r²SCAN+rVV10": [2.7, 4.5, 5.9], "optB88-vdW": [3.0, 4.8, 6.1], "RPBE": [0.7, 2.9, 4.5], "range": [2.8, 2.3, 1.9], "range_without_RPBE": [0.8, 0.7, 0.5]}}, "backward": {"rev-vdW-DF2_zero_point_change_to_the_top_eV": -0.05, "rev-vdW-DF2_prefactor_over_the_top_at_300_°C_per_s": "2.3e+13", "log10_rate_constant_per_s": {"rev-vdW-DF2": [4.0, 5.7, 6.9], "r²SCAN+rVV10": [3.5, 5.3, 6.5], "optB88-vdW": [3.6, 5.3, 6.6], "RPBE": [4.1, 5.8, 7.0], "range": [0.6, 0.5, 0.5], "range_without_RPBE": [0.5, 0.4, 0.4]}}}, "in_rev-vdW-DF2": {"apart": {"Ti(CH3CH(CH2)CH3)I3*": "Ti to 4 Al and 1 Ti; C to 1 Al; I to 1 Al (×3)", "Ti(CH3C(CH2)CH3)I3*": "Ti to 4 Al and 1 Ti; C to 1 Al (×2); I to 1 Al (×3)", "H*": "H to 1 Al and 2 Ti"}, "along_the_path": {"before": {"eV_against_the_top_on_the_structures_mesh": -1.08, "parting_C5–H6_Å": 1.11, "bonded": "Ti to 4 Al and 1 Ti; C to 1 Al; I to 1 Al (×3)"}, "top": {"eV_against_the_top_on_the_structures_mesh": 0.0, "parting_C5–H6_Å": 1.76, "bonded": "Ti to 4 Al and 1 Ti; C to 1 Al (×2); H to 1 Al and 1 Ti; I to 1 Al (×3)"}, "after": {"eV_against_the_top_on_the_structures_mesh": -1.32, "parting_C5–H6_Å": 4.34, "bonded": "Ti to 4 Al and 1 Ti; C to 1 Al; H to 1 Al and 2 Ti; I to 1 Al (×3)"}}, "at_the_top": {"bonds_to_the_slab_Å": {"Ti1–Al(s)": [2.75, 2.91, 2.96, 2.98], "Ti1–Ti(s)": [2.76], "C2–Al(s)": [2.17], "C5–Al(s)": [2.53], "H6–Al(s)": [1.85], "H6–Ti(s)": [2.15], "I15–Al(s)": [2.8], "I16–Al(s)": [2.71], "I17–Al(s)": [2.77]}, "own_bonds_Å": {"Ti1–C2": 2.45, "C2–C5": 1.47, "C5–C7": 1.5, "C5–C11": 1.5, "Ti1–I15": 2.89, "Ti1–I16": 2.97, "Ti1–I17": 2.89}, "bader_charge_e": -1.91, "bader_charges_e": {"Ti1": 1.06, "C2": -0.61, "C5": -0.05, "C7": 0.01, "C11": 0.03, "I15": -0.62, "I16": -0.66, "I17": -0.64}, "work_function_eV": {"clean": 4.29, "with_it": 4.25}, "d_band_centre_of_the_bonded_atoms_when_clean_eV": 1.13, "largest_move_of_a_slab_atom_Å": 0.25, "wavenumbers_cm-1": "967i 23 34 44 51 77 80 84 91 94 100 125 155 161 178 181 195 203 209 231 303 392 420 475 624 714 838 904 948 969 998 1026 1056 1126 1241 1264 1339 1350 1370 1394 1404 1414 1427 2787 2891 2896 2942 2946 2982 3004 3030", "structure_Å": "Ti1 0.00 0.00 1.57; C2 1.71 -1.56 2.38; H3 1.46 -0.73 3.09; H4 1.10 -2.44 2.61; C5 3.14 -1.87 2.39; H6 3.63 -1.86 0.71; C7 4.13 -0.80 2.77; H8 5.16 -1.13 2.56; H9 4.06 -0.61 3.86; H10 3.95 0.15 2.25; C11 3.53 -3.25 2.83; H12 2.83 -4.02 2.48; H13 4.54 -3.52 2.49; H14 3.52 -3.28 3.93; I15 1.66 2.05 2.74; I16 -2.08 1.73 2.80; I17 -1.72 -2.00 2.76; Ti(s) -0.07 -0.01 -1.19; Al(s) 1.89 -1.47 0.23; Al(s) -2.14 -1.43 0.08; Al(s) 2.06 1.38 0.06; Al(s) -2.17 1.38 0.11; Ti(s) 3.95 -2.81 -1.19"}}, "notes": ["Past the top further bonds part, to give TiI3* + CH3C(CH2)CH3* + H*, so the path doesn't end at the equation's products, and any backward rate follows only from detailed balance."], "run_times": ["a search for a fragment's poses with the learned potential PET-MAD (101 atoms): 729 s on 16 vCPUs (AMD EPYC).", "a search for a step's saddles with the learned potential PET-MAD (101 atoms): 2,254 s on 16 vCPUs (AMD EPYC).", "rev-vdW-DF2 search for a saddle and its ends in our DFT code, with the learned potential PET-MAD choosing the steps, 2 runs (101 atoms): 1,508 to 2,228 s each on 16 vCPUs (AMD EPYC).", "rev-vdW-DF2 relaxation of a slab in our DFT code (84 atoms): 24 s on 16 vCPUs (AMD EPYC).", "rev-vdW-DF2 single point on a slab in our DFT code, with a search for lower electronic states, 2 runs (84 atoms): 22 to 315 s each on 16 vCPUs (AMD EPYC).", "r²SCAN+rVV10 single point on a slab in our DFT code, with a search for lower electronic states, 2 runs (84 to 101 atoms): 122 to 200 s each on 16 vCPUs (AMD EPYC).", "optB88-vdW single point on a slab in our DFT code, with a search for lower electronic states, 2 runs (84 to 101 atoms): 37 to 76 s each on 16 vCPUs (AMD EPYC).", "RPBE single point on a slab in our DFT code, with a search for lower electronic states, 2 runs (84 to 101 atoms): 27 to 165 s each on 16 vCPUs (AMD EPYC, Intel Xeon).", "searches for saddles and their ends with a learned potential, and not DFT (101 atoms): 27 s on one shared H100.", "rev-vdW-DF2 single point on a slab in our DFT code, with a search for lower electronic states (101 atoms): 395 s on 32 vCPUs (Intel Xeon).", "rev-vdW-DF2 force constants of an adsorbate by finite differences in our DFT code, 3 runs (101 atoms): 1,125 to 1,480 s each on 16 vCPUs (AMD EPYC, Intel Xeon)."]}